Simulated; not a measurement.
{"formula": "Ba2SrPbS4", "space_group": "Imma", "property": "relaxed structure and formation energy", "method": {"name": "r²SCAN+rVV10", "program": "dft"}, "notes": ["A learned potential took the relaxation's first steps, and DFT finished it. No distortion of lower symmetry was looked for, except any that an order of spins or orbitals brings, so the crystal may be unstable against one.", "The values with spin–orbit coupling rest on a further run, with no atom moved. All the others leave it out. In our tests on four compounds of Pb, formation energies lay 0.12 eV per atom below measured enthalpies on average without the coupling, and 0.03 below with it.", "The hull is built from a list of measured and predicted phases of these elements, in the same method. Most of those were relaxed by a learned potential and then loosely by DFT, which in a few left the potential's cell as it was.", "Without spin–orbit coupling, which lowers free atoms of Tl, Pb, Bi and Po, the cohesive energy is too high.", "A label such as Ba1 counts that element's sites, in the structure's order.", "The formation energy is relative to bcc Ba, fcc Sr (ferromagnetic in r²SCAN+rVV10, unlike the real metal; the moments lower that metal by about 8 meV per Sr atom), fcc Pb and orthorhombic S₈.", "Our list of phases has no other structure of this formula, so none was compared.", "The gap in r²SCAN+rVV10 is typically 20 to 30% too narrow, by our tests."], "values": {"formation_energy_eV_per_atom": -2.002, "energy_above_hull_meV_per_atom": 18, "cohesive_energy_eV_per_atom": 4.73, "band_gap_eV": 2.39, "gap_is_direct": false, "least_direct_gap_eV": 2.79, "density_g_per_cm3": 4.89, "volume_Å3_per_atom": 29.59, "magnetic_order": "none", "formation_energy_with_spin_orbit_eV_per_atom": -1.969, "band_gap_with_spin_orbit_eV": 2.37, "least_direct_gap_with_spin_orbit_eV": 2.43, "dimensions_of_bonding": 3, "is_polar": false, "nearest_neighbours_Å": {"Sr–S": 3.03, "Pb–S": 3.04, "Ba–S": 3.14}, "neighbours": {"Ba1": "6 S at 3.14 Å [BaS₆ octahedron]", "Ba2": "6 S (2 at 3.15 and 4 at 3.16 Å) [BaS₆ octahedron]", "Sr": "6 S at 3.03 Å [SrS₆ octahedron]", "Pb": "6 S (2 at 3.04 and 4 at 3.05 Å) [PbS₆ octahedron]", "S1": "2 Sr at 3.03 Å, 1 Pb at 3.04 Å and 3 Ba (1 at 3.14 and 2 at 3.16 Å)", "S2": "1 Sr at 3.03 Å, 2 Pb at 3.05 Å and 3 Ba (2 at 3.14 and 1 at 3.15 Å)"}, "lowest_mixture_of_other_formulas": [{"formula": "BaS", "space_group": "Fm-3m", "share_of_atoms": 0.5, "formation_energy_eV_per_atom": -2.448, "structure_is_from": "the Materials Project"}, {"formula": "SrPbS2", "space_group": "P4/mmm", "share_of_atoms": 0.5, "formation_energy_eV_per_atom": -1.591, "structure_is_from": "OQMD"}], "energy_above_that_mixture_meV_per_atom": 18}, "structure": {"cell": {"a": 8.735, "b": 8.765, "c": 12.369}, "sites": [["Ba", "4a", 0, 0, 0], ["Ba", "4c", 0.25, 0.25, 0.25], ["Sr", "4d", 0.25, 0.25, 0.75], ["Pb", "4b", 0, 0, 0.5], ["S", "8h", 0, 0.0098, 0.7459], ["S", "8i", 0.2422, 0.25, 0.505]], "relaxed_in": "r²SCAN+rVV10", "before_relaxation": {"source": "a calculated one from the Alexandria database", "space_group": "Imma", "cell": {"a": 8.82, "b": 8.848, "c": 12.489}, "sites": [["Ba", "4a", 0, 0, 0], ["Ba", "4c", 0.25, 0.25, 0.25], ["Sr", "4d", 0.25, 0.25, 0.75], ["Pb", "4b", 0, 0, 0.5], ["S", "8h", 0, 0.01, 0.7461], ["S", "8i", 0.2425, 0.25, 0.5051]]}}, "notes_on_the_results": {"notes": ["Through its 6 S, Ba1 shares edges with 6 Ba, 4 Sr and 2 Pb, and corners with 6 Pb. Through its 6 S, Ba2 shares edges with 6 Ba, 2 Sr and 4 Pb, and corners with 6 Sr. Through its 6 S, Sr shares edges with 6 Ba, 2 Sr and 4 Pb, and corners with 6 Ba. Through its 6 S, Pb shares edges with 6 Ba, 4 Sr and 2 Pb, and corners with 6 Ba.", "No moments survive from a start with parallel spins.", "The band gap is indirect, from the zone-boundary point k = (0.5, 0, 0.5) to Γ. The least direct gap lies at the zone-boundary point k = (0.5, 0, 0.5). Here k is in the reciprocal axes of the conventional cell."], "on_the_method": {"known_error": "On compounds with a large volume per atom in our tests, it missed measured formation enthalpies by 0.06 eV per atom and volumes by 1.7% on average. Its competing phases and elements may have used any of our builds. Put on one zero, their energies agreed within 0.13 meV per atom in nine of ten, but about one magnetic run in fifty ended in another state."}}, "run_times": {"relaxation_and_ground_state": ["The learned potential PET-MAD, first guess at the structure, which DFT may not use (16 atoms): 15 s on 4 vCPUs (Intel Xeon).", "r²SCAN+rVV10 single point, 2 runs (16 atoms): 13 s (3×3×3 k-mesh, spin-polarised) and 15 s (16 k-points) on 4 vCPUs.", "r²SCAN+rVV10 relaxation, 2 runs (16 atoms): 8 s (72 k-points, 2 steps) and 9 s (3×3×3 k-mesh, 5 steps) on 16 vCPUs (Intel Xeon).", "r²SCAN+rVV10 single point with band energies, 2 runs (16 atoms, 3×3×3 k-mesh): 14 s (bands at 56 k-points) and 16 s (bands at 37 k-points) on 16 vCPUs (Intel Xeon).", "r²SCAN+rVV10+SOC single point with band energies (16 atoms, 16 k-points, bands at 9 k-points): 15 s on 16 vCPUs (Intel Xeon).", "Together these used 19 vCPU-minutes."]}}